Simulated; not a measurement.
{"formula": "LiRhH3", "space_group": "Pm-3m", "property": "relaxed structure and formation energy", "method": {"name": "r²SCAN", "program": "dft", "known_error": "On compounds other than oxides and halides in our tests, it missed measured formation enthalpies by 0.06 eV per atom and volumes by 1.6% on average. Its competing phases and elements may have used any of our builds. Put on one zero, their energies agreed within 0.13 meV per atom in nine of ten, but about one magnetic run in fifty ended in another state."}, "notes": ["A learned potential took the relaxation's first steps, and DFT finished it. No distortion of lower symmetry was looked for, except any that an order of spins or orbitals brings, so the crystal may be unstable against one.", "The hull is built from a list of measured and predicted phases of these elements, in the same method. Most of those were relaxed by a learned potential and then loosely by DFT, which in a few left the potential's cell as it was.", "In our tests the cohesive energies of 22 transition metals missed by 0.4 eV per atom on average, and a compound carries its elements' errors in proportion.", "The states at the Fermi level are averaged over about 0.1 eV.", "The formation energy leaves out zero-point energy, which matters with so much hydrogen.", "The formation energy is relative to bcc Li, fcc Rh and H₂ molecules.", "Our list of phases has no other structure of this formula, so none was compared."], "structure": {"cell": {"a": 3.399}, "sites": [["Li", "1a", 0, 0, 0], ["Rh", "1b", 0.5, 0.5, 0.5], ["H", "3c", 0, 0.5, 0.5]], "relaxed_in": "r²SCAN", "before_relaxation": {"source": "a calculated one, made by putting other elements into a structure from the Materials Project or the Crystallography Open Database and relaxing it with the learned potential PET-OMat", "space_group": "Pm-3m", "cell": {"a": 3.422}, "sites": [["Li", "1a", 0, 0, 0], ["Rh", "1b", 0.5, 0.5, 0.5], ["H", "3c", 0, 0.5, 0.5]]}}, "values": {"formation_energy_eV_per_atom": -0.369, "energy_above_hull_meV_per_atom": 0, "cohesive_energy_eV_per_atom": 3.17, "band_gap_eV": 0.0, "states_at_fermi_level_per_eV_per_atom": 0.12, "unenhanced_sommerfeld_coefficient_mJ_per_K2_per_mol_of_atoms": 0.29, "density_g_per_cm3": 4.77, "volume_Å3_per_atom": 7.85, "magnetic_order": "none", "dimensions_of_bonding": 3, "is_polar": false, "nearest_neighbours_Å": {"Rh–H": 1.7, "Li–H": 2.4}, "neighbours": {"Li": "12 H at 2.40 Å [LiH₁₂ cuboctahedron]", "Rh": "6 H at 1.70 Å [RhH₆ octahedron]", "H": "2 Rh at 1.70 Å (180° apart) and 4 Li at 2.40 Å"}, "shortest_distances_of_other_pairs_Å": {"Li–Rh": 2.94, "Li–Li": 3.4, "Rh–Rh": 3.4}, "lowest_mixture_of_other_formulas": [{"formula": "Li4Rh3H10", "space_group": "I4/mmm", "share_of_atoms": 0.85, "formation_energy_eV_per_atom": -0.4, "structure_is_from": "Alexandria"}, {"formula": "Rh3H8", "space_group": "I4/mmm", "share_of_atoms": 0.138, "formation_energy_eV_per_atom": -0.03, "structure_is_from": "our own calculations"}, {"formula": "Rh", "share_of_atoms": 0.013}], "energy_above_that_mixture_meV_per_atom": -25}, "notes_on_the_results": {"notes": ["Through its 12 H, Li shares faces with 6 Li and 8 Rh, and corners with 12 Li. Through its 6 H, Rh shares faces with 8 Li, and corners with 6 Rh (Rh–H–Rh 180°).", "The relaxed crystal is itself among the listed phases, one from Alexandria.", "No moments survive from a start with parallel spins."]}, "run_times": {"relaxation_and_ground_state": ["The learned potential PET-MAD, first guess at the structure, which DFT may not use (5 atoms): 7 s on 4 vCPUs (AMD EPYC).", "r²SCAN single point, 4 runs (5 atoms): from 2 s (864 k-points, light settings) to 4 s (256 k-points, spin-polarised) on 4 vCPUs, summing to 12 s.", "r²SCAN relaxation (5 atoms, 11×11×11 k-mesh, 4 steps): 7 s on 4 vCPUs (Intel Xeon).", "r²SCAN single point with band energies (5 atoms, 1,024 k-points, bands at 190 k-points): 6 s on 4 vCPUs (Intel Xeon).", "Together these used 2.1 vCPU-minutes."]}}